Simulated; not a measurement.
{"formula": "CeRh2Si2", "space_group": "I4/mmm", "property": "relaxed structure and formation energy", "method": {"name": "r²SCAN", "program": "dft", "known_error": "On alloys and other crystals with few anions or none in our tests, it missed measured formation enthalpies by 0.05 eV per atom and volumes by 1.5% on average."}, "notes": ["A learned potential took the relaxation's first steps, and DFT finished it. No distortion of lower symmetry was looked for, except any that an order of spins or orbitals brings, so the crystal may be unstable against one.", "The hull is built from a list of measured and predicted phases of these elements, in the same method. Most of those were relaxed by a learned potential and then loosely by DFT, which in a few left the potential's cell as it was.", "In our tests the cohesive energies of 22 transition metals missed by 0.4 eV per atom on average, and a compound carries its elements' errors in proportion.", "The states at the Fermi level are averaged over about 0.1 eV.", "The formation energy is relative to fcc Ce, fcc Rh and diamond Si.", "r²SCAN leaves the 4f electron of trivalent Ce at the Fermi level, which can make an insulator a metal. A partly filled 4f shell has several states in r²SCAN, and a calculation can end in one that is up to 0.1 eV per atom above the lowest.", "r²SCAN can give a metal moments that are too large, or that the real one lacks, and can choose the wrong order.", "The moment on Ce is the spin alone, without the orbital moment, which opposes the spin and is usually larger."], "caution": "Some of these results are doubtful; see the notes after them.", "values": {"formation_energy_eV_per_atom": -1.126, "energy_above_hull_meV_per_atom": 0, "cohesive_energy_eV_per_atom": 5.96, "band_gap_eV": 0.0, "states_at_fermi_level_per_eV_per_atom": 0.66, "unenhanced_sommerfeld_coefficient_mJ_per_K2_per_mol_of_atoms": 1.56, "density_g_per_cm3": 7.91, "volume_Å3_per_atom": 16.89, "magnetic_order": "antiferromagnetic", "kind_of_order_is_decided_in_this_method": true, "net_moment_μB_per_formula_unit": 0.0, "dimensions_of_bonding": 3, "is_polar": false, "nearest_neighbours_Å": {"Rh–Si": 2.41, "Ce–Si": 3.15}, "neighbours": {"Ce": "8 Si at 3.15 Å and 8 Rh at 3.25 Å", "Rh": "4 Si at 2.41 Å, 4 Rh at 2.89 Å and 4 Ce at 3.25 Å", "Si": "4 Rh at 2.41 Å, 1 Si at 2.51 Å and 4 Ce at 3.15 Å"}, "lowest_mixture_of_other_formulas": [{"formula": "CeRh3Si2", "space_group": "Imma", "share_of_atoms": 0.4, "formation_energy_eV_per_atom": -1.102, "structure_is_from": "the Materials Project"}, {"formula": "Ce2Rh3Si5", "space_group": "Ibam", "share_of_atoms": 0.333, "formation_energy_eV_per_atom": -1.01, "structure_is_from": "the Materials Project"}, {"formula": "Ce2Rh3Si3", "space_group": "Pmmn", "share_of_atoms": 0.267, "formation_energy_eV_per_atom": -1.097, "structure_is_by_analogy": true}], "energy_above_that_mixture_meV_per_atom": -57}, "measured": ["The measured magnetic order is antiferromagnetic, with k = (1/2, 1/2, 0) and (1/2, 1/2, 1/2), by neutron diffraction, on a single crystal, at low temperature (Saito et al., arXiv:2306.11284, 2023).", "The measured ordered moment of its Ce atoms is about 1.4 μB (quoted by Patil et al., Nature Communications, 2016). In Ce the orbital moment opposes the spin and is often the larger, so the measured moment can't be compared with a calculated spin, and any nearness of the two is chance.", "The measured Néel temperature is 36 K, from a cusp in the magnetisation, on a single crystal (Saito et al., arXiv:2306.11284, 2023).", "The measured direction of the moments is along c (quoted by Knafo et al., arXiv:1612.07211, 2016).", "The measured Weiss temperature is −61 K, from the magnetic susceptibility, on a polycrystal (Quezel et al., Solid State Communications, 1984).", "The measured effective moment of the f ion is 2.56 μB, up to 300 K, from the magnetic susceptibility, on a polycrystal (Quezel et al., Solid State Communications, 1984).", "The measured bulk modulus is 139 GPa, at room temperature, by x-ray diffraction under pressure, on a powder (Ohashi et al., Acta Physica Polonica B, 2003).", "The measured Sommerfeld coefficient is 23 mJ/K² per mole of formula units, in the antiferromagnetic state (quoted by Knafo et al., arXiv:1002.1924, 2010).", "A real order can be non-collinear, or repeat over a longer distance than any of the few arrangements that are calculated.", "An ordered moment that is measured by neutrons includes the orbital part, and in an antiferromagnet is lowered by zero-point fluctuations of the spins, while a calculated one is the spin within a sphere.", "Measured: Sommerfeld coefficient 4.6 mJ/(K²·mol of atoms).", "Measured: Sommerfeld coefficient 4.56 mJ/(K²·mol of atoms) (specific heat)."], "structure": {"cell": {"a": 4.091, "c": 10.087}, "sites": [["Ce", "2a", 0, 0, 0], ["Rh", "4d", 0, 0.5, 0.25], ["Si", "4e", 0, 0, 0.3758]], "relaxed_in": "r²SCAN", "before_relaxation": {"source": "a calculated one from the Materials Project", "space_group": "I4/mmm", "cell": {"a": 4.098, "c": 10.083}, "sites": [["Ce", "2a", 0, 0, 0], ["Rh", "4d", 0, 0.5, 0.25], ["Si", "4e", 0, 0, 0.3756]]}}, "notes_on_the_results": {"notes": ["Learned potentials relaxed some other structures of this formula and put them higher, and DFT didn't calculate them, so one may still be lower. The nearest is in space group P4/nmm, and is estimated to lie about 20 meV per atom higher.", "The relaxed crystal is itself among the listed phases, one from the Materials Project, and the Materials Project or the COD lists a sample in its space group."]}, "run_times": {"relaxation_and_ground_state": ["r²SCAN single point, 8 runs: from 9 s (5 atoms, 512 k-points, light settings) to 62 s (5 atoms, 1,125 k-points, spin-polarised) on 4 vCPUs (AMD EPYC), summing to 5.2 min.", "r²SCAN single point, 2 runs (10 atoms, spin-polarised): 34 s (288 k-points, light settings) and 50 s (576 k-points) on 16 vCPUs (AMD EPYC).", "r²SCAN relaxation (5 atoms, 512 k-points, spin-polarised, 6 steps): 1.7 min on 4 vCPUs (AMD EPYC).", "r²SCAN single point with band energies (10 atoms, 576 k-points, bands at 148 k-points, spin-polarised): 49 s on 16 vCPUs (AMD EPYC).", "Together these used 63 vCPU-minutes."]}}